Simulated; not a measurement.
{"formula": "Sc2O3", "space_group": "Ia-3", "property": "relaxed structure and ground state", "method": {"name": "vdW-DF3-opt2", "program": "VASP 6.6.1", "in_general": "The crystal is relaxed with density functional theory in VASP, a plane-wave PAW code, using vdW-DF3-opt2, a nonlocal van der Waals functional, with spin. DFT starts from a learned potential's guess (PET-MAD or PET-OMat) where that lies near the starting structure, and from the starting structure too where the guess goes far. A few collinear magnetic orders are tried wherever a moment survives, and the relaxation keeps the starting symmetry unless such an order lowers it. All this is at 0 K, for perfectly ordered crystals, without zero-point energy, spin–orbit coupling or a Hubbard U. VASP gives the energies, forces and stresses, and our own optimiser moves the atoms and the cell, with the stress corrected for the finite cutoff."}, "values": {"volume_Å3_per_atom": 11.86, "density_g_per_cm3": 3.86, "formation_energy_eV_per_atom": -3.794, "band_gap_eV": 3.87, "least_direct_gap_eV": 3.87, "magnetic_order": "none"}, "structure": {"cell": {"a": 9.825}, "sites": [["Sc", "8a", 0, 0, 0], ["Sc", "24d", 0.286, 0, 0.25], ["O", "48e", 0.0954, 0.1417, 0.631]], "relaxed_in": "vdW-DF3-opt2", "starting_structure": "a measured one from the Crystallography Open Database", "before_relaxation": {"space_group": "Ia-3", "cell": {"a": 9.835}, "sites": [["Sc", "8a", 0, 0, 0], ["Sc", "24d", 0.2849, 0, 0.25], ["O", "48e", 0.0954, 0.1412, 0.6313]]}}, "measured": ["Measured at an unlisted temperature: a = 9.835 Å (Crystal Growth & Design, 2010; COD 4501808). The relaxed volume is 0.3% smaller. In the measured cell, the relaxed fractional coordinates put every atom within 0.02 Å of its measured place."], "notes_on_the_results": {"notes": ["Relaxed Sc₂O₃: space group Ia-3, 40 atoms in the primitive cell, 11.86 Å³ per atom, 3.86 g/cm³", "Neighbours: Sc1 has 6 O at 2.12 Å [ScO₆ octahedron, angles 81 to 99°]. Sc2 has 6 O (2 at 2.08, 2 at 2.11 and 2 at 2.16 Å). O has 4 Sc at 2.08 to 2.16 Å. The shortest Sc–Sc distance is 3.23 Å.", "Formation energy: −3.794 eV per atom, from hcp Sc (space group P6_3/mmc) and O₂ molecules.", "Magnetism: no moments survive from a start with parallel spins.", "Band gap (vdW-DF3-opt2): 3.87 eV, direct, at Γ."]}, "run_times": {"this_calculation": ["The learned potential PET-MAD, first guess at the structure, which DFT may not use (40 atoms): 12 s on 4 vCPUs (AMD EPYC).", "VASP, vdW-DF3-opt2 single point, 2 runs (40 atoms): 2.4 min (3×3×3 k-mesh, spin-polarised, light settings) and 3.4 min (4×4×4 k-mesh) on 32 vCPUs (AMD EPYC).", "The learned potential PET-OMat, finite-difference Hessian to precondition DFT's relaxation (40 atoms): 14 s on 4 vCPUs (AMD EPYC).", "VASP, vdW-DF3-opt2 relaxation (40 atoms, 3×3×3 k-mesh, 3 steps): 5.6 min on 32 vCPUs (AMD EPYC).", "VASP, vdW-DF3-opt2 single point with band energies (40 atoms, 3×3×3 k-mesh, bands at 27 k-points): 9.9 min on 32 vCPUs (AMD EPYC).", "Together these used 11 vCPU-hours."]}}